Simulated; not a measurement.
{"material": "amorphous HfO₂ on monolayer MoSe₂", "family": "amorphous insulators on monolayer channels", "design": {"channel": "MoSe2", "host": "Hf", "guest": null, "share": 0.3, "nitrogen": 0}, "what": "one periodic stack of amorphous HfO₂ and monolayer MoSe₂, with two interfaces", "formula": "Hf39Mo12H8O82Se24", "method": "A stack is periodic, with one perfect trigonal prismatic sheet of 12 formula units between the two faces of a film of the insulator. The film was melted and quenched alone by the learned potential PET-MAD, with every mass set to 25 u, and four hydrogens on each face, which extra anions balance (two H₂O in an oxide). Restraints kept it within 21 Å, the anions apart, and each hydrogen on an anion near its face. That potential, with D3's dispersion, laid the sheet on the film and set the stack's height. Then r²SCAN+rVV10 relaxed its atoms for up to about eight steps at Γ, and r²SCAN at one other k-point lined up the sheet and the film's middle by the potentials at their atoms. The insulator's edges are medians over 6 cells of the glass alone, which PET-MAD quenched and r²SCAN relaxed. They are from PBE0 with 1/ε∞ of exact exchange, in one snapshot of PET-MAD's zero-point and 300 K vibrations. The sheet is cut from the 2H crystal, as r²SCAN+rVV10 relaxes that. Its edges are the free sheet's in HSE06, each moved as spin–orbit coupling moves r²SCAN's. The code is our DFT code, but for the crystal, the spin–orbit shifts and the glass's ε∞, which are VASP's.", "check_against_measurements": {"summary": "This method failed its check, against 20 barriers for holes by photoemission on MoS₂ and WS₂ of one or more layers. A change of insulator was 1.31 eV off (root mean square), where 0.5 was allowed and predicting no change gives 1.28. The values were 1.0 eV off, and the worst, one each of TiO₂ and ZnO, 2.5 eV. Three changes of channel on silica were 0.95 eV off, against 0.57. Six conduction edges by internal photoemission were from 0.4 eV too low to 1.4 eV too high. These figures are from before hydrogen was tethered to the anions in the melt. The channel's gap, which the barrier for electrons subtracts, is unchecked, as are the density, the permittivity and the bonds.", "properties": {}}, "caveats": ["The barriers rest on the dipoles of the film's faces, which the potential and the assumed amount of hydrogen set, and the standard errors leave that out. The potential feels no long-range field, and nothing keeps a film unpolarised. So a stack's barriers are for the film's middle, between faces whose own can differ by 2 eV. An insulator that is grown on a sheet may meet it quite differently, and its screening of the sheet's gap isn't included.", "A stack has a gap if r²SCAN gives it over 0.3 eV at its one k-point. The others are averaged in, and the mean is unsound if they are the majority.", "By our own rule, a cell is partly crystallised if its cations' strongest Bragg peak is over half a perfect crystal's. Glassy ones have 0.15 to 0.4 of it, and some lie between.", "The hybrid's gaps of these glasses can miss those of real films by about 2 eV either way. Silica's is 9.9 eV against a measured 8.9 (Afanas'ev and Stesmans, 2000).", "The quick quench leaves defects in some films, such as molecules of water, or silicon with under four anions."], "this_stack": {"electron_barrier_ev": 1.933, "hole_barrier_ev": 2.503, "r2scan_gap_at_one_k_point_ev": 1.985}, "mean_of_all_stacks": {"electron_barrier_ev": 1.911, "hole_barrier_ev": 2.522, "percent_with_a_gap": 100.0}, "partly_crystallised": false, "strongest_bragg_peak_of_the_cations": 0.327, "closest_pair_across_without_hydrogen": {"atoms": "Se–O", "angstrom": 2.88}, "hydrogens_on_no_anion": 0, "quench_ps": 13.8, "structure_from_learned_potential": {"lattice_angstrom": [[11.46, 0.0, 0.0], [-5.73, 9.924, 0.0], [0.0, 0.0, 23.853]], "sites_fractional": [["Mo", 0.1969, 0.6818, 0.0605], ["Se", 0.8608, 0.3466, 0.9923], ["Se", 0.8622, 0.3479, 0.13], ["Mo", 0.3623, 0.0147, 0.0596], ["Se", 0.0297, 0.6794, 0.9909], ["Se", 0.0295, 0.6823, 0.1295], ["Mo", 0.1958, 0.1809, 0.0592], ["Se", 0.8641, 0.848, 0.9888], ["Se", 0.8623, 0.8478, 0.1278], ["Mo", 0.3648, 0.5154, 0.0604], ["Se", 0.0293, 0.1829, 0.9901], ["Se", 0.0286, 0.1796, 0.1287], ["Mo", 0.5304, 0.8498, 0.0584], ["Se", 0.1985, 0.5152, 0.9925], ["Se", 0.1974, 0.5151, 0.1299], ["Mo", 0.529, 0.3476, 0.06], ["Se", 0.1962, 0.0149, 0.9896], ["Se", 0.1952, 0.0143, 0.1286], ["Mo", 0.6967, 0.6815, 0.058], ["Se", 0.3635, 0.3487, 0.9905], ["Se", 0.3619, 0.347, 0.1293], ["Mo", 0.8625, 0.0147, 0.0587], ["Se", 0.5285, 0.6809, 0.9892], ["Se", 0.5332, 0.6855, 0.1268], ["Mo", 0.6947, 0.1803, 0.0608], ["Se", 0.3615, 0.8477, 0.9899], ["Se", 0.3643, 0.8491, 0.1289], ["Mo", 0.8619, 0.5144, 0.0605], ["Se", 0.5293, 0.1812, 0.9907], ["Se", 0.5276, 0.1806, 0.1296], ["Mo", 0.0298, 0.848, 0.0591], ["Se", 0.6958, 0.5126, 0.9899], ["Se", 0.6949, 0.5161, 0.129], ["Mo", 0.0293, 0.3477, 0.0606], ["Se", 0.6965, 0.0168, 0.9896], ["Se", 0.6964, 0.0135, 0.1288], ["O", 0.6838, 0.7182, 0.8619], ["O", 0.1996, 0.7074, 0.5188], ["O", 0.7054, 0.4771, 0.5125], ["O", 0.7623, 0.2449, 0.5446], ["O", 0.2266, 0.9671, 0.5324], ["Hf", 0.23, 0.6519, 0.5998], ["Hf", 0.0515, 0.2834, 0.3278], ["Hf", 0.7776, 0.4969, 0.3418], ["O", 0.966, 0.4654, 0.4657], ["O", 0.6784, 0.9601, 0.8156], ["O", 0.9115, 0.9068, 0.4064], ["Hf", 0.1234, 0.3803, 0.7031], ["O", 0.9152, 0.1813, 0.3896], ["O", 0.0959, 0.8713, 0.4383], ["O", 0.9242, 0.3371, 0.6811], ["Hf", 0.639, 0.8956, 0.6421], ["O", 0.07, 0.2007, 0.6495], ["O", 0.6063, 0.4322, 0.8384], ["Hf", 0.8685, 0.7624, 0.8428], ["O", 0.1304, 0.4845, 0.3057], ["O", 0.5715, 0.1502, 0.7905], ["O", 0.4867, 0.2351, 0.5677], ["O", 0.572, 0.0285, 0.3324], ["Hf", 0.8909, 0.7665, 0.4688], ["O", 0.1918, 0.2685, 0.7418], ["O", 0.4348, 0.7302, 0.6296], ["O", 0.0374, 0.4292, 0.8922], ["O", 0.9458, 0.1537, 0.7876], ["Hf", 0.2635, 0.3764, 0.5593], ["O", 0.2424, 0.8362, 0.6153], ["O", 0.1656, 0.3938, 0.4132], ["O", 0.3448, 0.7299, 0.3166], ["O", 0.3541, 0.3351, 0.6367], ["O", 0.1454, 0.616, 0.6831], ["Hf", 0.7538, 0.2132, 0.6342], ["Hf", 0.0388, 0.2181, 0.4678], ["O", 0.1424, 0.8644, 0.323], ["O", 0.9067, 0.6158, 0.8534], ["O", 0.5696, 0.0292, 0.6074], ["Hf", 0.8651, 0.4604, 0.5328], ["Hf", 0.5064, 0.1512, 0.3748], ["Hf", 0.3256, 0.3361, 0.3962], ["O", 0.4275, 0.5489, 0.3691], ["Hf", 0.6545, 0.358, 0.7765], ["O", 0.7153, 0.0528, 0.6997], ["O", 0.7634, 0.4067, 0.6208], ["O", 0.644, 0.8182, 0.3621], ["O", 0.3226, 0.5366, 0.7227], ["O", 0.4291, 0.56, 0.2331], ["Hf", 0.4762, 0.8391, 0.381], ["O", 0.6194, 0.8561, 0.5523], ["O", 0.5564, 0.2051, 0.452], ["O", 0.8024, 0.0727, 0.5976], ["O", 0.0196, 0.5372, 0.5912], ["O", 0.1548, 0.6998, 0.814], ["O", 0.3316, 0.1572, 0.3677], ["O", 0.3049, 0.5719, 0.5313], ["Hf", 0.7634, 0.1313, 0.7771], ["O", 0.8096, 0.7717, 0.7653], ["Hf", 0.4133, 0.073, 0.7377], ["Hf", 0.9639, 0.0433, 0.5918], ["O", 0.1148, 0.1728, 0.5393], ["O", 0.4139, 0.7142, 0.4469], ["O", 0.45, 0.9666, 0.5135], ["O", 0.365, 0.8828, 0.7363], ["Hf", 0.7923, 0.987, 0.4059], ["Hf", 0.5302, 0.3397, 0.492], ["O", 0.9262, 0.2214, 0.2644], ["O", 0.1725, 0.6864, 0.4089], ["O", 0.6771, 0.5785, 0.3117], ["Hf", 0.2807, 0.685, 0.7559], ["O", 0.5328, 0.4186, 0.4091], ["Hf", 0.5454, 0.3311, 0.6471], ["Hf", 0.5129, 0.684, 0.5139], ["Hf", 0.3274, 0.5428, 0.3003], ["O", 0.5978, 0.74, 0.7065], ["Hf", 0.628, 0.6304, 0.3834], ["Hf", 0.6615, 0.0432, 0.5216], ["O", 0.8186, 0.3311, 0.8017], ["O", 0.2312, 0.0698, 0.7553], ["O", 0.6627, 0.3007, 0.3364], ["O", 0.6167, 0.2172, 0.6862], ["Hf", 0.3891, 0.0222, 0.5836], ["Hf", 0.2617, 0.8656, 0.4688], ["O", 0.202, 0.2566, 0.8662], ["O", 0.0332, 0.0772, 0.3158], ["O", 0.9515, 0.6778, 0.5256], ["O", 0.3817, 0.9458, 0.4], ["Hf", 0.9844, 0.4993, 0.8297], ["O", 0.9372, 0.7053, 0.6486], ["Hf", 0.4431, 0.5638, 0.6583], ["O", 0.0157, 0.9492, 0.8456], ["O", 0.9532, 0.5726, 0.3082], ["Hf", 0.119, 0.9942, 0.3718], ["O", 0.8521, 0.0619, 0.4875], ["Hf", 0.2181, 0.16, 0.6794], ["O", 0.1458, 0.1619, 0.4192], ["Hf", 0.0637, 0.8271, 0.5833], ["O", 0.4233, 0.7056, 0.8087], ["O", 0.6101, 0.534, 0.6643], ["O", 0.3677, 0.1102, 0.6575], ["O", 0.801, 0.8614, 0.6397], ["O", 0.8048, 0.5195, 0.7304], ["O", 0.6743, 0.7094, 0.4664], ["O", 0.6266, 0.9761, 0.4395], ["O", 0.8061, 0.6183, 0.4077], ["Hf", 0.1422, 0.6917, 0.329], ["Hf", 0.1023, 0.1283, 0.8066], ["Hf", 0.9382, 0.5271, 0.6706], ["O", 0.3547, 0.3574, 0.4859], ["O", 0.4814, 0.5396, 0.5709], ["O", 0.0966, 0.372, 0.5199], ["Hf", 0.7772, 0.704, 0.6873], ["O", 0.485, 0.3046, 0.7308], ["Hf", 0.6125, 0.7747, 0.7972], ["O", 0.0998, 0.4787, 0.7718], ["O", 0.0903, 0.9887, 0.6335], ["O", 0.2485, 0.3373, 0.3163], ["O", 0.2285, 0.4703, 0.6273], ["Hf", 0.1655, 0.5432, 0.4658], ["O", 0.9442, 0.8906, 0.5395], ["H", 0.5094, 0.5535, 0.2308], ["H", 0.6436, 0.0718, 0.3055], ["H", 0.9104, 0.2742, 0.2374], ["H", 0.0059, 0.045, 0.2781], ["H", 0.6181, 0.51, 0.8587], ["H", 0.1657, 0.7823, 0.8289], ["H", 0.2843, 0.338, 0.8573], ["H", 0.0861, 0.3815, 0.8868]]}, "structure_after_r2scan": {"lattice_angstrom": [[11.46, 0.0, 0.0], [-5.73, 9.924, 0.0], [0.0, 0.0, 23.853]], "sites_fractional": [["Mo", 0.2125, 0.5999, 0.0513], ["Se", 0.8761, 0.2631, 0.9823], ["Se", 0.8779, 0.2666, 0.1207], ["Mo", 0.3784, 0.9326, 0.0504], ["Se", 0.0461, 0.6009, 0.9819], ["Se", 0.0451, 0.6008, 0.1203], ["Mo", 0.2116, 0.0994, 0.0506], ["Se", 0.8798, 0.7686, 0.9795], ["Se", 0.8777, 0.7658, 0.1189], ["Mo", 0.3788, 0.4317, 0.0516], ["Se", 0.0452, 0.1011, 0.9811], ["Se", 0.0446, 0.0986, 0.1205], ["Mo", 0.5454, 0.7659, 0.0502], ["Se", 0.2137, 0.4334, 0.9828], ["Se", 0.2118, 0.4327, 0.1212], ["Mo", 0.5453, 0.2659, 0.0505], ["Se", 0.213, 0.9341, 0.9803], ["Se", 0.2117, 0.9327, 0.1202], ["Mo", 0.7127, 0.5987, 0.0486], ["Se", 0.3785, 0.2661, 0.981], ["Se", 0.3786, 0.2648, 0.1208], ["Mo", 0.878, 0.9337, 0.0501], ["Se", 0.5425, 0.5971, 0.9805], ["Se", 0.5494, 0.5997, 0.1187], ["Mo", 0.7103, 0.098, 0.0517], ["Se", 0.3782, 0.7655, 0.9806], ["Se", 0.3796, 0.7671, 0.1203], ["Mo", 0.8784, 0.4329, 0.0506], ["Se", 0.5456, 0.099, 0.981], ["Se", 0.5437, 0.0991, 0.1207], ["Mo", 0.0459, 0.7677, 0.0501], ["Se", 0.7121, 0.4304, 0.9798], ["Se", 0.7119, 0.4339, 0.1197], ["Mo", 0.0452, 0.2662, 0.0514], ["Se", 0.7109, 0.9338, 0.9807], ["Se", 0.7114, 0.9313, 0.1206], ["O", 0.6819, 0.739, 0.8657], ["O", 0.1948, 0.7328, 0.5223], ["O", 0.6992, 0.4996, 0.5162], ["O", 0.7579, 0.2675, 0.5471], ["O", 0.2229, 0.9911, 0.536], ["Hf", 0.2276, 0.6774, 0.6031], ["Hf", 0.0478, 0.308, 0.3294], ["Hf", 0.7742, 0.5225, 0.3451], ["O", 0.9597, 0.4871, 0.4689], ["O", 0.6691, 0.9792, 0.8185], ["O", 0.9065, 0.9315, 0.4077], ["Hf", 0.1197, 0.4028, 0.7035], ["O", 0.9112, 0.2064, 0.3912], ["O", 0.0926, 0.899, 0.4416], ["O", 0.9218, 0.3598, 0.682], ["Hf", 0.6361, 0.9183, 0.645], ["O", 0.0729, 0.2302, 0.647], ["O", 0.5979, 0.4527, 0.843], ["Hf", 0.8656, 0.7769, 0.8474], ["O", 0.1249, 0.5099, 0.3089], ["O", 0.5686, 0.1739, 0.7934], ["O", 0.4825, 0.2596, 0.5711], ["O", 0.5682, 0.0531, 0.3356], ["Hf", 0.8879, 0.7927, 0.4708], ["O", 0.1778, 0.2837, 0.7429], ["O", 0.4305, 0.7545, 0.6332], ["O", 0.0415, 0.4281, 0.8913], ["O", 0.9357, 0.1662, 0.7911], ["Hf", 0.2537, 0.3963, 0.5625], ["O", 0.2394, 0.861, 0.6186], ["O", 0.1625, 0.4211, 0.4161], ["O", 0.3384, 0.7553, 0.3205], ["O", 0.3514, 0.3585, 0.6406], ["O", 0.1432, 0.6403, 0.6861], ["Hf", 0.7495, 0.2348, 0.6366], ["Hf", 0.0337, 0.2437, 0.4697], ["O", 0.1401, 0.8915, 0.3266], ["O", 0.9032, 0.6284, 0.8523], ["O", 0.5655, 0.0507, 0.61], ["Hf", 0.8599, 0.4845, 0.536], ["Hf", 0.4995, 0.1745, 0.3776], ["Hf", 0.3223, 0.3649, 0.3983], ["O", 0.4247, 0.5771, 0.3697], ["Hf", 0.6542, 0.3831, 0.782], ["O", 0.7121, 0.075, 0.7023], ["O", 0.7604, 0.4294, 0.6237], ["O", 0.6394, 0.8445, 0.3644], ["O", 0.3171, 0.5552, 0.7249], ["O", 0.4061, 0.602, 0.2292], ["Hf", 0.472, 0.8636, 0.3837], ["O", 0.6133, 0.8772, 0.555], ["O", 0.5455, 0.2292, 0.455], ["O", 0.7985, 0.0949, 0.6], ["O", 0.0162, 0.5659, 0.5943], ["O", 0.163, 0.713, 0.8248], ["O", 0.3282, 0.1854, 0.3703], ["O", 0.2986, 0.5949, 0.5342], ["Hf", 0.7562, 0.1502, 0.7802], ["O", 0.8024, 0.7868, 0.7691], ["Hf", 0.4104, 0.0952, 0.7409], ["Hf", 0.9599, 0.0652, 0.5933], ["O", 0.1088, 0.1941, 0.5393], ["O", 0.4059, 0.7385, 0.4498], ["O", 0.4457, 0.991, 0.5163], ["O", 0.3602, 0.9038, 0.741], ["Hf", 0.7876, 0.0125, 0.4081], ["Hf", 0.5231, 0.3651, 0.4955], ["O", 0.9262, 0.2473, 0.2654], ["O", 0.1638, 0.7102, 0.4126], ["O", 0.6757, 0.6051, 0.3145], ["Hf", 0.278, 0.7046, 0.7601], ["O", 0.5285, 0.4495, 0.4137], ["Hf", 0.5448, 0.3557, 0.6508], ["Hf", 0.5068, 0.7063, 0.5159], ["Hf", 0.3206, 0.5698, 0.3016], ["O", 0.5954, 0.7616, 0.7087], ["Hf", 0.6246, 0.6566, 0.3853], ["Hf", 0.657, 0.0653, 0.5243], ["O", 0.8171, 0.3521, 0.8043], ["O", 0.2295, 0.0947, 0.758], ["O", 0.6563, 0.3261, 0.3412], ["O", 0.6106, 0.2351, 0.6879], ["Hf", 0.3863, 0.0474, 0.5865], ["Hf", 0.2574, 0.8903, 0.472], ["O", 0.1875, 0.2758, 0.8679], ["O", 0.0317, 0.103, 0.3175], ["O", 0.9466, 0.7009, 0.5272], ["O", 0.3768, 0.97, 0.4029], ["Hf", 0.9869, 0.5128, 0.8351], ["O", 0.9333, 0.728, 0.6517], ["Hf", 0.44, 0.5871, 0.6606], ["O", 0.011, 0.9643, 0.8459], ["O", 0.9497, 0.5993, 0.3119], ["Hf", 0.1153, 0.0209, 0.3745], ["O", 0.8475, 0.0853, 0.4896], ["Hf", 0.214, 0.1816, 0.6811], ["O", 0.1413, 0.1897, 0.4205], ["Hf", 0.0591, 0.8469, 0.5859], ["O", 0.4234, 0.7212, 0.8096], ["O", 0.6075, 0.5584, 0.665], ["O", 0.3639, 0.1332, 0.661], ["O", 0.7988, 0.8858, 0.6427], ["O", 0.7946, 0.5387, 0.7313], ["O", 0.6704, 0.7376, 0.4682], ["O", 0.6216, 0.0004, 0.4423], ["O", 0.8021, 0.642, 0.4112], ["Hf", 0.1386, 0.7184, 0.3324], ["Hf", 0.0953, 0.1447, 0.8082], ["Hf", 0.9351, 0.5504, 0.674], ["O", 0.3473, 0.3828, 0.489], ["O", 0.4752, 0.5628, 0.5733], ["O", 0.09, 0.3952, 0.5231], ["Hf", 0.7731, 0.7261, 0.6903], ["O", 0.4881, 0.3308, 0.7343], ["Hf", 0.6137, 0.7957, 0.8002], ["O", 0.0925, 0.4998, 0.7721], ["O", 0.0855, 0.011, 0.6357], ["O", 0.2454, 0.3652, 0.3184], ["O", 0.2253, 0.4959, 0.6295], ["Hf", 0.1605, 0.5682, 0.4688], ["O", 0.9405, 0.9131, 0.542], ["H", 0.4886, 0.6071, 0.2171], ["H", 0.6376, 0.0952, 0.3077], ["H", 0.9139, 0.2925, 0.234], ["H", 0.0052, 0.0701, 0.2798], ["H", 0.6071, 0.5283, 0.8644], ["H", 0.1792, 0.7926, 0.8447], ["H", 0.2726, 0.3577, 0.8632], ["H", 0.0788, 0.3702, 0.8829]]}, "definitions": "The barrier for holes is the channel's valence edge less the insulator's, and that for electrons is the insulator's conduction edge less the channel's. By our own rule, the glass's valence edge passes over one filled level for every 20 anions, which in oxides usually puts it 0.2 to 0.7 eV under the highest, and with nitrogen can put it further. Its conduction edge passes over up to as many empty levels that are spread over fewer than ten atoms.", "run_times": ["r²SCAN and HSE06 on the channel in our DFT code, 2 runs (3 to 12 atoms): 10 to 58 s each on 16 vCPUs (AMD EPYC).", "melt, quench and vibrations of the glass with PET-MAD, 6 runs (99 atoms): 858 to 1,550 s each on 4 vCPUs (AMD EPYC, Intel Xeon).", "r²SCAN relaxation of the glass in our DFT code, 6 runs (99 atoms): 121 to 575 s each on 16 vCPUs (AMD EPYC, Intel Xeon).", "levels of the glass in our DFT code, once with HSE06 and twice with dielectric-dependent PBE0, 6 runs (99 atoms): 457 to 883 s each on 16 vCPUs (AMD EPYC, Intel Xeon).", "melt and quench of the film with PET-MAD, 16 runs (129 atoms): 1,407 to 2,046 s each on 4 vCPUs (AMD EPYC, Intel Xeon).", "relaxation of the sheet on the film with PET-MAD and D3, 16 runs (165 atoms): 597 to 823 s each on 4 vCPUs (AMD EPYC).", "r²SCAN+rVV10 relaxation of the stack in our DFT code, 16 runs (165 atoms): 107 to 408 s each on 16 vCPUs (AMD EPYC, Intel Xeon)."]}